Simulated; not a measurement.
{"formula": "CdAlAsSe", "space_group": "R3m", "property": "large polarons", "method": {"name": "r²SCAN+rVV10, by Fröhlich's model and Feynman's solution of it, from the band masses, the Born charges and the vibrations at Γ, with the response to a field in r²SCAN", "program": "dft", "known_error": "In our tests on six simple semiconductors and halides, the electrons' coupling lay within 20% of the value that follows from measurements in five (listed by Devreese, arXiv:cond-mat/0004497) and was half of it in CuCl (whose measured phonon we took from memory), and holes, edges of d or f bands and compounds of Pb, Bi or Po weren't tested."}, "notes": ["Spin–orbit coupling is left out. Where the edge is made of the p, d or f levels of As or Se, it can change a mass severalfold, and the other values change with the mass.", "Masses are in electron masses, at the polar phonons' energy from each band edge, and α is the Fröhlich coupling. The model leaves out short-range forces, which can trap a carrier whatever its α.", "The remaining notes are on the crystal's structure and ground state.", "The gap in r²SCAN+rVV10 is typically 20 to 30% too narrow, by our tests."], "values": {"electron_frohlich_coupling": 0.271, "electron_polaron_binding_meV": 8.5, "electron_polaron_mass_m_e": 0.12, "hole_frohlich_coupling": 0.572, "hole_polaron_binding_meV": 18, "hole_polaron_mass_m_e": 0.57, "mean_longitudinal_polar_phonon_meV": 31}, "structure": {"cell": {"a": 4.104, "c": 20.662}, "sites": [["Cd", "3a", 0, 0, 0], ["Al", "3a", 0, 0, 0.4935], ["As", "3a", 0, 0, 0.1254], ["Se", "3a", 0, 0, 0.6106]], "relaxed_in": "r²SCAN+rVV10", "starting_structure": "a calculated one, made by putting other elements into a structure from the Materials Project or the Crystallography Open Database and relaxing it with the learned potential PET-OMat"}, "ground_state": {"method": "r²SCAN+rVV10", "program": "dft", "energy_above_hull_meV_per_atom": 11, "magnetic_order": "none"}, "notes_on_the_results": {"notes": ["ε∞ is 7.42 and ε₀ is 10.2, and 1/ε∞ − 1/ε₀, as a mean over directions, is 0.0366. The longitudinal polar modes that screen most lie between 22 and 47 meV.", "Electrons, at Γ: the conductivity mass is 0.12, and α uses ⟨√m⟩² = 0.12. Summed over the polar modes, α is 0.27, and with a mean phonon of 31 meV the length √(ħ/2mω) is 31.9 Å. The polaron is bound by 8.5 meV, and its mass is 0.12.", "Holes, at Γ: the conductivity mass is 0.52, and α uses ⟨√m⟩² = 0.54, over 2 bands. Summed over the polar modes, α is 0.57, and with a mean phonon of 32 meV the length √(ħ/2mω) is 14.9 Å. The polaron is bound by 18.3 meV, and its mass is 0.57. With the band's anisotropy, the coupling is taken to add to the polaron's mass as α = 0.63 would in a round band. By direction and band, the masses run from about 0.10 to 2.5 or more, so one mass stands for them only roughly."]}, "run_times": {"this_property": ["r²SCAN+rVV10 finite-difference Γ-point phonons with their ground state (4 atoms, 196 k-points): 49 s on 16 vCPUs (AMD EPYC).", "r²SCAN DFPT permittivity and Born charges with their ground state (4 atoms, 196 k-points, 1,536-point k-mesh for the field's response in a reduced basis): 2.9 min on 16 vCPUs (AMD EPYC).", "r²SCAN+rVV10 single point with band energies (4 atoms, 108 k-points, bands at 56 k-points): 6 s on 4 vCPUs (AMD EPYC).", "Together these used 60 vCPU-minutes."]}}